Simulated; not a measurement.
{"formula": "YCuOSe", "space_group": "P4/nmm", "property": "surface energy and band edges", "of": {"face": "(1 0 1)", "termination": "Se, with CuO at 0.64 Å beneath it as cut"}, "method": {"name": "r²SCAN on a slab, with HSE06 for the band edges that are marked so", "program": "dft", "known_error": "In our tests on ten faces, ionisation energies were on average 0.4 eV off in HSE06 and 0.8 in r²SCAN, and up to 1.1 and 1.7 too low (MgO), and seven faces' affinities 0.3 and 0.4 eV off on average, and up to 0.9 and 1.2; the surface energy is untested."}, "notes": ["The band edges are the crystal's own, and leave out the face's states in the gap.", "The cut breaks 10.8 Y–Se (3.20 Å), 5.4 Cu–Cu (2.74 Å), 5.4 Cu–Se (2.50 Å) and 5.4 Y–O (2.23 Å) bonds per nm², for the two new faces together.", "The Cu–Cu pairs were taken for bonds by their distances alone. Here those atoms are at most weakly bonded to each other, so those pairs are better read as contacts.", "The slab is bare and stoichiometric. A learned potential (PET-OMat) chose its cut and starting positions, from which r²SCAN relaxed it, with its middle held. A reconstruction may have been missed.", "The remaining notes are on the crystal's structure and ground state.", "r²SCAN puts Cu's and Ag's filled d levels too high, so such a compound's gap is typically 0.6 to 1.1 eV too narrow, and can close."], "caution": "Some of these results are doubtful; see the notes after them.", "structure": {"origin_choice": 2, "cell": {"a": 3.872, "c": 8.737}, "sites": [["Y", "2c", 0.25, 0.25, 0.3723], ["Cu", "2a", 0.75, 0.25, 0], ["O", "2b", 0.75, 0.25, 0.5], ["Se", "2c", 0.25, 0.25, 0.8185]], "relaxed_in": "r²SCAN", "starting_structure": "a calculated one from the Materials Cloud three-dimensional crystals database, as copied in the data set Massive Atomic Diversity", "slab": {"atoms": 40, "thickness_A": 17.7, "surface_cell": {"a": 3.87, "b": 9.56, "gamma": 90.0}}}, "values": {"surface_energy_J_per_m2": 0.88, "ionisation_energy_eV": 4.97, "electron_affinity_eV": 3.2, "ionisation_energy_hse06_eV": 5.54, "electron_affinity_hse06_eV": 3.1, "gap_at_face_eV": 1.2, "filled_surface_states_above_valence_top_eV": 0.56, "tensile_surface_stress_averaged_over_directions_N_per_m": 0.8, "outer_atoms_move_out_from_slab_middle_A": {"Se": 0.03}}, "ground_state": {"method": "r²SCAN", "program": "dft", "energy_above_hull_meV_per_atom": 13, "magnetic_order": "none"}, "notes_on_the_results": {"notes": ["The surface stress isn't converged with thickness: a thinner slab gives 0.6 N/m.", "Another cut of this face gives 0.88 J/m²."]}, "run_times": {"this_property": ["The learned potential PET-OMat, first guess at the structure, which DFT may not use (8 atoms): 10 s on 4 vCPUs (Intel Xeon).", "The learned potential PET-OMat, screening and relaxations of candidate slabs, 3 runs (at most 128 atoms): from 41 s (1 face) to 5.0 min (12 faces) on 16 vCPUs, summing to 6.6 min.", "r²SCAN relaxation in a fixed cell, 8 runs (cell with vacuum): from 15 s (32 atoms, 9 k-points, 5 steps) to 40 s (48 atoms, 10 k-points, 6 steps) on 16 vCPUs (AMD EPYC), summing to 3.4 min.", "r²SCAN single point, 11 runs: from 9 s (8 atoms, 108 k-points) to 54 s (32 atoms, 16 k-points, cell with vacuum) on 4 vCPUs (AMD EPYC), summing to 5.6 min.", "r²SCAN single point, 4 runs (cell with vacuum): from 25 s (40 atoms, 18 k-points) to 34 s (48 atoms, 16 k-points) on 16 vCPUs (AMD EPYC), summing to 1.9 min.", "r²SCAN single point with band energies, 4 runs (cell with vacuum): from 32 s (40 atoms, 18 k-points, bands at 21 k-points) to 56 s (48 atoms, 16 k-points, bands at 28 k-points) on 16 vCPUs (AMD EPYC), summing to 2.9 min.", "r²SCAN single point with band energies, 2 runs (8 atoms, bands at 1 k-point): 9 s (72 k-points) and 9 s (64 k-points) on 4 vCPUs (AMD EPYC).", "HSE06 single point with band energies (8 atoms, 72 k-points, bands at 1 k-point): 16 s on 16 vCPUs (AMD EPYC).", "HSE06 single point, 4 runs (cell with vacuum): from 4.2 min (32 atoms, 9 k-points) to 23 min (32 atoms, 8 k-points) on 16 vCPUs (AMD EPYC), summing to 42 min.", "Together these used 16 vCPU-hours.", "These runs were for 4 cuts of its faces together."]}}